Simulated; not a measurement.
{"formula": "Sr6IrAu", "space_group": "C2/m", "property": "plasma frequency and Fermi velocity", "method": {"name": "r²SCAN+rVV10", "program": "The DFT code and BoltzTraP2 26.3.1", "known_error": "In our tests on 28 metals, its plasma frequencies missed the measured ones by 13% in the median and were mostly too high, most of all in the magnets Fe and FeSn, at 1.7 and 2.6 times the measured."}, "notes": ["BoltzTraP2 interpolated the bands from 464 irreducible k-points. The sums over the Fermi surface are at 300 K, without spin–orbit coupling. The plasma frequency is Drude's, unscreened. All electrons are taken to have one mean free path λ, which isn't calculated. Correlations that make electrons heavier are left out."], "values": {"plasma_frequency_eV": 2.51, "rms_fermi_velocity_1e5_m_per_s": 4.01, "resistivity_times_mean_free_path_1e-16_ohm_m2": 32.6, "lowest_plasma_frequency_eV": 2.36, "highest_plasma_frequency_eV": 2.69, "resistivity_times_mean_free_path_along_best_axis_1e-16_ohm_m2": 27.5, "resistivity_times_mean_free_path_along_worst_axis_1e-16_ohm_m2": 37.6}, "structure": {"cell": {"a": 7.482, "b": 12.894, "c": 7.465, "beta": 107.25}, "sites": [["Sr", "4i", 0.2471, 0, 0.7628], ["Sr", "8j", 0.2319, 0.1582, 0.2416], ["Ir", "2a", 0, 0, 0], ["Au", "2d", 0, 0.5, 0.5]], "relaxed_in": "r²SCAN+rVV10", "starting_structure": "a calculated one from the Alexandria database"}, "ground_state": {"method": "r²SCAN+rVV10", "program": "dft", "energy_above_hull_meV_per_atom": 29, "magnetic_order": "none"}, "notes_on_the_results": {"notes": ["The plasma frequency is 2.69 eV along b, 2.49 at 4° from the normal to the ab plane and 2.36 at 4° from a, with a root mean square of 2.51. On their own k-mesh, these sums have 0.65 states per eV and atom at the Fermi level.", "The resistivity times λ is 27.5 × 10⁻¹⁶ Ω m² along b, 34.6 at 15° from the normal to the ab plane and 37.6 at 15° from a, with a harmonic mean of 32.6."]}, "run_times": {"this_property": ["r²SCAN+rVV10 single point with band energies, 5 runs (8 atoms, 135 k-points): from 12 s (bands at 75 k-points) to 23 s (bands at 464 k-points) on 16 vCPUs (AMD EPYC), summing to 94 s.", "BoltzTraP2, band interpolation and Boltzmann transport, 3 runs (8 atoms, 5 bands): from 3 s (75 irreducible k-points) to 4 s (464 irreducible k-points) on 4 vCPUs (AMD EPYC), summing to 10 s.", "Together these used 26 vCPU-minutes."]}}